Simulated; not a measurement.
{"formula": "Ti4Fe3Co", "space_group": "Pmmm", "property": "magnetocrystalline anisotropy and orbital moments", "method": {"name": "r²SCAN with spin–orbit coupling, in the projected form, by second variation, summed by tetrahedra", "program": "dft", "known_error": "On 20 ferromagnetic metals in our tests, given their measured structures and orders, it had the measured easy direction for 16 and the anisotropy constant within a factor of two for 10, but another order can reverse its sign. r²SCAN has no unique form for spins that can tilt. On 60 random magnets with small cells, in the DFT code but with smearing, older PAW data and coarser k-meshes, the spin–orbit part in its multicollinear form, which we trust less, differed from the projected form's by a median of 21%, and had the other sign for 6. In the projected form, second variation came within 10% of self-consistent runs for 56 of the 58 of those that had both."}, "notes": ["The anisotropy is for 0 K, and includes the dipolar energy. We haven't tested the orbital moments against measurements.", "An element's sites are numbered as they come in the structure.", "The remaining notes are on the crystal's structure and ground state.", "r²SCAN puts the magnetic metals Cr, Fe and Co too low in energy beside many of their compounds, so one that has been made can seem unstable, most of all where that element is among its competing phases.", "r²SCAN can give a metal moments that are too large, or that the real one lacks, and can choose the wrong order."], "caution": "Some of these results are doubtful; see the notes after them.", "values": {"anisotropy_constant_MJ_per_m3": 0.012, "anisotropy_energy_meV_per_magnetic_atom": 0.0019, "easy_axis": "c", "hard_axis": "a", "direction_is_clear_of_the_k_point_error": false, "spin_magnetisation_T": 0.14, "orbital_moments_μB": {"spins along c": {"Ti1": -0.014, "Ti2": -0.016, "Ti3": -0.014, "Fe1": 0.021, "Fe2": 0.022, "Co": 0.042}, "spins along b": {"Ti1": -0.015, "Ti2": -0.013, "Ti3": -0.015, "Fe1": 0.019, "Fe2": 0.022, "Co": 0.042}}}, "structure": {"cell": {"a": 2.959, "b": 4.207, "c": 8.403}, "sites": [["Ti", "1a", 0, 0, 0], ["Ti", "1c", 0, 0, 0.5], ["Ti", "2r", 0, 0.5, 0.2473], ["Fe", "1f", 0.5, 0.5, 0], ["Fe", "2s", 0.5, 0, 0.251], ["Co", "1h", 0.5, 0.5, 0.5]], "relaxed_in": "r²SCAN", "starting_structure": "a calculated one from the Alexandria database"}, "ground_state": {"method": "r²SCAN", "program": "dft", "energy_above_hull_meV_per_atom": 9, "magnetic_order": "ferrimagnetic"}, "notes_on_the_results": {"notes": ["Spin–orbit coupling is added to the collinear state by second variation. In r²SCAN the spin moments within atomic spheres are Ti1 −0.63, Ti2 −0.52, Ti3 −0.58, Fe1 1.19, Fe2 1.26, Co 1.28 μB. The magnetic atoms are taken to be those of Fe1, Fe2 and Co.", "The easiest direction comes out as c. Spins along b cost 0.0019 meV per magnetic atom more, and along a, the hardest, 0.0094. The barrier between the first two is K = 0.0118 MJ/m³, to within about 0.0105 from the k-points and how they are summed. K is too near its error, so which direction is easier isn't settled.", "In meV per magnetic atom, the energy along b less that along c is made of +0.0027 from spin–orbit coupling in second variation with smearing, −0.0007 from removing the smearing and −0.0001 from the dipolar fields between the atoms (without a sample's shape). Half the change in each element's spin–orbit energy is Ti +0.0006, Fe +0.0029, Co −0.0007. That splits what two elements cause together equally between them, and would add up to the first part if second order were exact.", "Orbital moments are means over a site's atoms, projected on orthogonalised (Löwdin) atomic orbitals, in second variation, and positive where parallel to the atom's spin.", "The anisotropy field 2|K|/M would be 0.213 T and the hardness 0.87, but no field, magnetic hardness or energy product is given as a value, since K's sign isn't settled.", "The dipolar part is summed over the spin density of the run without spin–orbit coupling. It leaves out each atom's field on itself, taking an atom to be all the points that lie nearest to it.", "In its projected form, r²SCAN sees the spin density only along the direction that is being tested, so a tilt of the spins away from that direction has no exchange field.", "The finest k-mesh has 3,920 points. The directions' energies are summed on it by tetrahedra, which have no smearing but converge more slowly with the k-mesh. The density, the spin and orbital moments and the elements' shares have a Gaussian smearing of 0.1 eV. The PAW data and the cutoff, of 561 eV, are the defaults of the DFT code."]}, "run_times": {"this_property": ["r²SCAN single point (8 atoms, 490 k-points, spin-polarised): 37 s on 4 vCPUs (Intel Xeon).", "NumPy and SciPy, dipolar sum over the spin density: 4 s on 4 vCPUs (Intel Xeon).", "r²SCAN single point with force-theorem magnetic anisotropy, continued from the converged state (8 atoms, 490 k-points, 3,920-point k-mesh for the non-self-consistent bands, spin-polarised): 5.3 min on 4 vCPUs (Intel Xeon).", "Together these used 24 vCPU-minutes."]}}